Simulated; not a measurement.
{"formula": "MnPdAs2", "space_group": "Pmn2_1", "property": "Bader charges", "method": {"name": "r²SCAN, with Bader's analysis of the density", "program": "our DFT code", "known_error": "In our tests on over 100 crystals, our DFT code's and VASP's mean charges of an element differed by 0.01 e in the median, and by about 0.3 e at most, in perchlorates, where our DFT code's match a calculation with all the electrons."}, "notes": ["A Bader charge is not an oxidation state: in a salt it's usually smaller, and in an alloy it also counts how the atoms share the space.", "Our own script averages the atoms' charges, and gives any maximum of the density on a bond between two like atoms of a non-metal or metalloid to those atoms.", "Electrons between the atoms, as in an electride, count as an atom's unless the density has a maximum there.", "The remaining notes are on the crystal's structure and ground state.", "r²SCAN can give a metal moments that are too large, or that the real one lacks, and can choose the wrong order."], "structure": {"cell": {"a": 3.783, "b": 5.625, "c": 6.512}, "sites": [["Mn", "2a", 0, 0.2408, 0], ["Pd", "2a", 0, 0.7403, 0.048], ["As", "2a", 0, 0.0304, 0.3549], ["As", "2a", 0, 0.5241, 0.6931]], "relaxed_in": "r²SCAN", "starting_structure": "a calculated one from the Open Quantum Materials Database"}, "values": {"mean_charges_e": {"Mn": 0.92, "Pd": -0.13, "As": -0.39}, "mean_basin_volumes_Å3": {"Mn": 11.5, "Pd": 16.8, "As": 20.5}}, "ground_state": {"method": "r²SCAN", "program": "our DFT code", "energy_above_hull_meV_per_atom": 54, "magnetic_order": "ferromagnetic"}, "run_times": {"this_property": ["Our DFT code, r²SCAN single point with Bader charges (8 atoms, 720 k-points, spin-polarised): 68 s on 16 vCPUs (AMD EPYC)."]}}